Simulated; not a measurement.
{"material": "amorphous Si₆₂Al₂₈Mg₁₀ oxide", "family": "silicate glasses and oxynitrides", "design": {"base": "Si", "second": "Mg", "second_percent": 10, "third": "Al", "third_percent": 28, "fourth": null, "fourth_percent": 0, "nitrogen": 0}, "nominal_atomic_percent": {"Al": 10.14, "Mg": 3.62, "O": 63.77, "Si": 22.46}, "method": "One cell of this glass, which learned potentials quenched from the melt and DFT then relaxed. One cell's values scatter about the glass's. Springs kept the hot anions from pairing. So fast a quench leaves more disorder than a real glass has, and the composition may really crystallise or unmix. VASP then calculated the cells in r²SCAN+rVV10 at one k-point, without spin. A cell counts as relaxed if no force is over 0.15 eV/Å. A learned potential proposes how the ions follow a strain or a field, and directions in which it slides are pinned. That can leave one cell's modulus a fifth too high. The moduli are Voigt's averages, an upper bound. Neighbours are counted within 1.32 times the cation's usual distance to its three nearest anions, and their means are over the cations. The mean bond length averages each kind of bond's median. The formation energy is from the elements' crystals and molecules, whose runs had their own cutoff and k-meshes, with no correction. The electrons' responses are plain r²SCAN's. The spectrum is of independent electrons on a finer mesh, with the empty bands raised by HSE06's shift. Tauc's line is fitted where α is 30,000 to 200,000 per cm, and no gap is given where it ends well below the cells' lowest transitions. The index is at 633 nm, from ε∞ in a finite field, with that spectrum's dispersion.", "check_against_measurements": {"summary": "Against measurements on dense films and bulk glasses of oxides and oxynitrides, this method's mean error, and its root-mean-square error in a change, were: density 1% low and 5% (45 cases); Young's modulus 18% low and 21% (29 cases); index 1% high and 3% (34 cases); dielectric constant κ 3% low and 37% (76 cases); Tauc gap 13% low and 23% (31 cases, and 1 with no value). Over amorphous materials of all sorts, they were 1% high and 2% for 50 bond lengths, and 1% high and 13% for 53 coordination numbers. No formation energy or thermal conductivity was compared.", "properties": {"density": {"bar": "met", "least_change_taken_as_resolved": "12%"}, "Young's modulus": {"bar": "missed, with an error in a change of 21% (23% among films), against a bar of 11% and 64% for predicting no change", "least_change_taken_as_resolved": "26%"}, "refractive index": {"bar": "missed, with an error in a change of 4.1% among films, against a bar of 3.5% and 19% for predicting no change", "least_change_taken_as_resolved": "7%"}, "dielectric constant κ": {"bar": "missed, with an error in a change of 37% (45% among films), against a bar of 15% and 90% for predicting no change", "least_change_taken_as_resolved": "57%"}, "Tauc gap": {"bar": "missed, with an error in a change of 23%, against a bar of 9% and 39% for predicting no change", "least_change_taken_as_resolved": "26%"}, "mean bond length": {"bar": "missed, with an error in a change of 2.7% among films, against a bar of 2% and 22% for predicting no change", "least_change_taken_as_resolved": "4%"}, "mean coordination number": {"bar": "missed, with an error in a change of 13% (15% among films), against a bar of 10% and 69% for predicting no change", "least_change_taken_as_resolved": "17%"}}}, "atoms_in_the_cell": {"Al": 10, "Mg": 4, "O": 63, "Si": 22}, "density_g_per_cm3": 2.27, "youngs_modulus_gpa": 58.816, "mean_coordination": 4.139, "mean_bond_length_angstrom": 1.713, "formation_energy_ev_per_atom": -2.983, "static_dielectric_constant": 4.89, "refractive_index": 1.486, "tauc_gap_ev": 6.389, "bulk_modulus_gpa": 26.274, "shear_modulus_gpa": 26.096, "electronic_dielectric_constant": 2.183, "hse06_gap_between_levels_at_gamma_ev": 5.686, "failures": [], "structure_from_the_learned_potential": {"cubic_cell_side_angstrom": 11.418, "positions_angstrom": {"Al": [[0.924, 5.732, 9.923], [3.447, 8.018, 3.981], [3.863, 10.797, 8.717], [3.854, 2.196, 9.441], [6.566, 10.025, 10.483], [10.982, 3.831, 10.979], [4.649, 9.103, 1.115], [2.176, 7.164, 1.408], [7.855, 5.287, 9.666], [10.906, 6.594, 3.719]], "Mg": [[1.238, 8.402, 8.65], [0.655, 2.83, 7.771], [9.955, 9.63, 4.279], [0.6, 11.37, 6.511]], "O": [[4.014, 9.428, 2.789], [8.508, 5.131, 5.774], [7.627, 3.19, 1.974], [6.531, 9.724, 5.962], [4.311, 5.487, 7.446], [6.416, 5.854, 8.987], [2.985, 6.831, 2.854], [6.198, 9.402, 0.588], [6.875, 5.134, 3.65], [9.335, 3.559, 11.292], [3.522, 10.648, 0.766], [3.098, 0.647, 9.987], [8.754, 6.551, 10.442], [1.962, 11.184, 2.939], [5.827, 7.682, 7.25], [10.264, 8.224, 0.404], [0.482, 2.582, 0.329], [5.311, 10.274, 9.405], [8.806, 4.573, 8.428], [10.773, 1.191, 7.406], [0.616, 9.363, 7.003], [0.385, 5.361, 4.522], [0.356, 4.092, 9.439], [1.495, 8.753, 0.867], [8.773, 2.686, 6.614], [11.041, 9.756, 2.49], [8.408, 0.093, 6.548], [4.398, 1.344, 7.992], [5.615, 2.842, 3.774], [2.101, 8.532, 4.946], [4.787, 2.696, 10.804], [8.649, 1.362, 8.896], [5.315, 4.214, 1.606], [1.065, 11.376, 0.125], [11.345, 7.258, 9.607], [4.531, 5.291, 10.818], [0.764, 6.83, 6.65], [1.862, 1.488, 6.884], [2.18, 6.263, 11.202], [10.118, 0.721, 11.059], [3.921, 7.673, 0.531], [11.352, 11.081, 4.627], [2.154, 6.075, 8.722], [10.927, 8.06, 4.801], [1.897, 4.464, 6.65], [11.146, 0.889, 2.154], [6.958, 4.148, 10.987], [2.453, 9.757, 9.704], [8.146, 10.583, 10.254], [3.968, 1.416, 5.314], [7.41, 7.358, 5.094], [8.308, 10.371, 4.139], [7.656, 1.54, 11.316], [4.894, 7.873, 4.833], [4.286, 7.363, 9.354], [2.964, 3.528, 8.77], [10.834, 4.356, 6.779], [3.277, 10.768, 7.061], [0.32, 7.138, 2.255], [6.428, 0.646, 4.834], [9.23, 6.305, 3.501], [4.488, 0.628, 2.904], [11.083, 5.601, 11.362]], "Si": [[3.445, 10.932, 2.451], [7.952, 3.042, 0.401], [0.02, 8.55, 1.461], [7.453, 10.909, 5.341], [8.665, 0.666, 10.347], [9.164, 4.222, 6.92], [2.89, 4.881, 7.902], [5.316, 4.055, 0.001], [6.152, 8.171, 5.74], [6.375, 3.868, 2.799], [11.388, 1.096, 0.552], [10.24, 6.94, 10.809], [0.596, 5.294, 6.09], [5.156, 1.372, 4.228], [9.162, 1.286, 7.348], [0.794, 8.263, 5.814], [0.349, 11.158, 3.092], [3.377, 0.958, 6.748], [8.002, 5.983, 4.484], [2.425, 10.878, 10.894], [3.731, 6.658, 10.697], [5.247, 6.582, 8.234]]}}, "structure_relaxed_by_dft": {"cubic_cell_side_angstrom": 11.338, "positions_angstrom": {"Al": [[0.911, 5.703, 9.815], [3.418, 7.93, 3.969], [3.881, 10.682, 8.683], [3.84, 2.143, 9.381], [6.58, 9.902, 10.473], [10.915, 3.809, 10.907], [4.668, 9.002, 1.149], [2.167, 7.113, 1.385], [7.796, 5.222, 9.62], [10.83, 6.53, 3.642]], "Mg": [[1.232, 8.366, 8.577], [0.649, 2.796, 7.728], [9.836, 9.564, 4.223], [0.524, 11.288, 6.491]], "O": [[3.994, 9.333, 2.806], [8.44, 5.167, 5.761], [7.52, 3.183, 2.02], [6.425, 9.715, 5.861], [4.295, 5.493, 7.3], [6.358, 5.715, 8.895], [2.967, 6.754, 2.829], [6.239, 9.277, 0.664], [6.771, 5.151, 3.664], [9.284, 3.527, 11.291], [3.539, 10.541, 0.778], [3.081, 0.606, 9.931], [8.648, 6.531, 10.373], [1.952, 11.112, 2.935], [5.927, 7.635, 7.215], [10.189, 8.212, 0.364], [0.54, 2.59, 0.326], [5.307, 10.164, 9.425], [8.796, 4.538, 8.403], [10.661, 1.215, 7.397], [0.559, 9.299, 6.946], [0.393, 5.298, 4.439], [0.366, 4.054, 9.356], [1.514, 8.723, 0.841], [8.655, 2.688, 6.553], [10.961, 9.706, 2.465], [8.354, 0.08, 6.504], [4.395, 1.256, 7.953], [5.459, 2.894, 3.771], [2.061, 8.473, 4.898], [4.748, 2.64, 10.761], [8.507, 1.377, 8.849], [5.239, 4.26, 1.593], [1.075, 11.287, 0.164], [11.245, 7.221, 9.491], [4.46, 5.229, 10.688], [0.739, 6.762, 6.582], [1.841, 1.41, 6.906], [2.144, 6.243, 11.092], [10.089, 0.757, 10.936], [3.91, 7.614, 0.508], [11.237, 11.008, 4.614], [2.164, 6.033, 8.632], [10.811, 7.988, 4.738], [1.902, 4.409, 6.565], [11.054, 0.919, 2.151], [6.908, 4.106, 10.928], [2.449, 9.636, 9.647], [8.145, 10.48, 10.196], [3.886, 1.356, 5.277], [7.408, 7.403, 4.991], [8.22, 10.37, 4.051], [7.61, 1.501, 11.304], [4.832, 7.757, 4.87], [4.295, 7.329, 9.25], [3.016, 3.493, 8.667], [10.759, 4.298, 6.7], [3.284, 10.603, 7.03], [0.328, 7.099, 2.196], [6.4, 0.76, 4.832], [9.161, 6.215, 3.414], [4.494, 0.613, 2.882], [10.988, 5.579, 11.253]], "Si": [[3.435, 10.841, 2.454], [7.89, 3.013, 0.459], [0.029, 8.523, 1.418], [7.384, 10.889, 5.278], [8.607, 0.665, 10.292], [9.093, 4.211, 6.874], [2.906, 4.844, 7.802], [5.257, 4.027, 11.336], [6.127, 8.14, 5.69], [6.262, 3.894, 2.808], [11.337, 1.113, 0.551], [10.147, 6.917, 10.702], [0.598, 5.23, 6.009], [5.09, 1.398, 4.21], [9.049, 1.301, 7.311], [0.752, 8.2, 5.758], [0.337, 11.103, 3.086], [3.352, 0.876, 6.72], [7.946, 5.98, 4.437], [2.419, 10.75, 10.845], [3.699, 6.62, 10.577], [5.251, 6.533, 8.139]]}}, "run_times": ["melt and quench on the learned potential PET-MAD-S 1.6 (with VASP's single points, to correct its pressure), 6 runs (97 to 100 atoms): 4,605 to 7,451 s each on 4 vCPUs (AMD EPYC).", "r²SCAN+rVV10 relaxation in VASP, 6 runs (97 to 100 atoms): 193 to 516 s each on 16 vCPUs (AMD EPYC, Intel Xeon).", "r²SCAN response to a field in VASP, 4 runs (99 to 100 atoms): 630 to 1,419 s each on 16 vCPUs (AMD EPYC, Intel Xeon).", "r²SCAN response to a field in VASP (again, by damped steps, as the Born charges had missed their sum rule), 2 runs (99 atoms): 1,559 to 1,832 s each on 16 vCPUs (AMD EPYC).", "r²SCAN+rVV10 force constants in VASP, 4 runs (99 to 100 atoms): 534 to 921 s each on 16 vCPUs (AMD EPYC).", "r²SCAN+rVV10 elastic constants in VASP, 6 runs (97 to 100 atoms): 649 to 1,152 s each on 16 vCPUs (AMD EPYC, Intel Xeon).", "HSE06 levels in VASP, 4 runs (99 to 100 atoms): 140 to 212 s each on 16 vCPUs (AMD EPYC).", "r²SCAN optical spectrum in VASP, 4 runs (99 to 100 atoms): 348 to 757 s each on 16 vCPUs (AMD EPYC, Intel Xeon)."]}